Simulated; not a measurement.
{"formula": "Sc3Zn4Ge4", "space_group": "C2/m", "property": "optical response and colour of a metal", "method": {"name": "r²SCAN", "program": "dft", "known_error": "In our tests on 21 metals, its reflectance near 633 nm missed the measured one by 4 percentage points in the median, but by 19 to 28 in copper, TiN and AuAl₂, and in an earlier test by 38 in VN."}, "notes": ["The spectrum is that of independent particles, without local fields or spin–orbit coupling. The free electrons' damping isn't calculated, but taken as 0.1 eV. The transitions between bands are smeared by 0.1 eV, and their lifetimes, which would smooth peaks and dips, are left out.", "A reflectance is a flat surface's at normal incidence, and the colour is that of its mirror reflection in daylight. They and ε are means over polarisations. The film is free-standing and has that mean ε, and the sunlight is AM1.5G. The sphere is far smaller than the wavelength, and a value for a range is a mean over photon energy. The dip is the lowest clear local minimum from 390 to 750 nm, and its place is only rough.", "The lowest plasmon is taken as the first energy at which ε₁ rises through zero with an ε₂ under 2, or under 5 if that zero is sharp. The strongest peak of energy loss can lie far higher. Over 8 eV ε₁ often grazes zero, so the plasmon can be many eV wide, and another zero could have counted. Its energy hasn't been tested against measurement."], "values": {"unscreened_plasma_energy_of_free_electrons_eV": 3.36, "least_unscreened_plasma_energy_over_polarisations_eV": 2.83, "polarisation_of_plasmon_and_onset": "in the direction in which the crystal conducts best", "lowest_plasmon_eV": 15.17, "interband_onset_eV": null, "reflectance_percent": {"450 nm": 55, "550 nm": 54, "633 nm": 52, "650 nm": 53}, "permittivity_at_633_nm": {"ε1": 4.0, "ε2": 21}, "dip_in_reflectance": {"wavelength_nm": 610, "reflectance_percent": 52}, "interband_ε2": {"0.5 eV": 56, "0.75 eV": 43, "1 eV": 36, "1.25 eV": 33, "1.5 eV": 26, "2 eV": 21, "3 eV": 20, "5 eV": 8.8}, "colour_CIELAB": {"L*": 78, "a*": -1, "b*": -1, "C*": 2}, "sunlight_absorbed_by_an_opaque_piece_percent": 43, "daylight_through_a_10_nm_film_percent": 20, "width_of_hyperbolic_range_eV": 0.0, "absorption_of_a_small_sphere_in_water_um2_per_um3": {"400 to 700 nm": 11, "700 to 1350 nm": 4.6}, "mean_interband_ε2_from_800_to_2500_nm": 38}, "structure": {"cell": {"a": 14.912, "b": 4.002, "c": 6.823, "beta": 110.06}, "sites": [["Sc", "2a", 0, 0, 0], ["Sc", "4i", 0.1236, 0, 0.601], ["Zn", "4i", 0.3341, 0, 0.6586], ["Zn", "4i", 0.3455, 0, 0.0464], ["Ge", "4i", 0.2182, 0, 0.209], ["Ge", "4i", 0.4976, 0, 0.6849]], "relaxed_in": "r²SCAN", "starting_structure": "a calculated one from the Alexandria database"}, "ground_state": {"method": "r²SCAN", "program": "dft", "energy_above_hull_meV_per_atom": 93, "magnetic_order": "none"}, "notes_on_the_results": {"notes": ["The free electrons' plasma energy is 3.36 eV (4.0 perpendicular to the ab plane, 3.1 along a and 2.8 along b). The plasmon is given for light polarised in the direction in which the crystal conducts best. That polarisation's ε₁ first rises through zero at 0.90 eV, but with an ε₂ of 49 that is too damped to count as a plasmon. The lowest zero that is sharp, or has little loss, is the plasmon at 15.17 eV.", "For light polarised in the direction in which the crystal conducts best, the ε₂ of the transitions between bands is already over 1 at 0.3 eV, the lowest energy that is looked at, so no onset is given. A clear window, in which it stays under 1 just above the plasmon, is looked for only where the plasmon lies under 5 eV.", "At 633 nm, by axis, ε is −3.3 + 26i at 38° from c, 7.0 + 18i at 18° from a and 8.4 + 20i along b. Depending on the polarisation, the reflectance runs from 47 to 60%, a contrast of 13 points.", "The absorption of a small sphere of it in water has no strong, clear peak between 0.5 and 5 eV, but rises to 59 μm² per μm³ by 5 eV. The sphere's plasmon needs ε₁ near −3.5 and a small ε₂.", "From 1.08 eV to 3.26 eV, ε₁ is negative for one polarisation and positive for another, and that is the widest of several such stretches. But to count as hyperbolic it has to be larger in size than ε₂ in both, and no such range is 0.05 eV wide. Within that stretch it comes nearest at 1.44 eV, where ε is −10 + 35i at 47° from c and 8.9 + 25i along b.", "The remaining notes are on the crystal's structure and ground state.", "The crystal's relaxation began in space group P-1 with 11 atoms in the primitive cell, and ended within 0.03 Å of the higher symmetry of space group C2/m."]}, "run_times": {"this_property": ["r²SCAN single point with independent-particle optics (11 atoms, 330 k-points, 165-point k-mesh for the optics, 142 bands, k·p interpolation between the k-points): 69 s on 16 vCPUs (AMD EPYC)."]}}